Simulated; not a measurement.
{"series": "desorption of a radical, as the site changes (reaction: Cl* → Cl(g); crystal: GaAs; face: (001)-β2(2×4); cover of the other sites: none; other atom's group: nothing)", "what_changes": "the site", "about": "These values are gathered from the members' own records, and the series may have further members that aren't given here. A pair of members is compared in the methods that have both. The methods disagree on it if two put it in opposite orders, each by more than any stated margin, and it's otherwise too close to tell if one is within that margin. Signs are counted likewise. A percentage is null where the mean size is within the margin. Agreement between methods doesn't show that they're right.", "quantities": [{"quantity": "the desorption energy, in eV", "methods_and_checks": ["Plane-wave PAW DFT on slabs in the DFT code, with no zero-point terms. A learned potential proposed the structures, r²SCAN+rVV10 converged them, and any other method is a single point on those. Too few measurements were found to check this sort of step. Against the measured barrier to methyl's desorption from GaAs(001), whose face and coverage needn't be ours, r²SCAN+rVV10 was 0.37 eV too low (19% of its size). On the same structures the error was 0.26 eV (13%) in HSE06-D3(BJ), 0.36 eV (18%) in rev-vdW-DF2, 0.74 eV (38%) in RPBE. RPBE has no dispersion term, so can put a state that dispersion binds, as it does a large adsorbed molecule, far too high. The methods' agreement is therefore also counted without it."], "members": [{"member": "at a surface As atom", "r²SCAN+rVV10": 1.89, "HSE06-D3(BJ)": 1.88, "rev-vdW-DF2": 1.93, "RPBE": 1.59}, {"member": "at a surface Ga atom at the trench's edge", "note": "Its own record lists a doubt. The program warned of one of its states in HSE06-D3(BJ).", "r²SCAN+rVV10": 2.89, "HSE06-D3(BJ)": 2.69, "rev-vdW-DF2": 2.84, "RPBE": 2.45}], "agreement": {"margin": 0.03, "all methods but RPBE": {"on_each_member's_sign": {"agree": 2, "disagree": 0}, "on_each_pair's_order": {"agree": 1, "disagree": 0}}, "all methods": {"on_each_member's_sign": {"agree": 2, "disagree": 0}, "on_each_pair's_order": {"agree": 1, "disagree": 0}}, "HSE06-D3(BJ) against r²SCAN+rVV10": {"on_each_member's_sign": {"agree": 2, "disagree": 0}, "on_each_pair's_order": {"agree": 1, "disagree": 0}, "mean_difference": -0.105, "mean_absolute_difference_as_percent_of_the_mean_size": 4.4, "mean_absolute_difference_in_changes_between_members_as_percent_of_their_mean_size": 19.0}, "rev-vdW-DF2 against r²SCAN+rVV10": {"on_each_member's_sign": {"agree": 2, "disagree": 0}, "on_each_pair's_order": {"agree": 1, "disagree": 0}, "mean_difference": -0.005, "mean_absolute_difference_as_percent_of_the_mean_size": 1.9, "mean_absolute_difference_in_changes_between_members_as_percent_of_their_mean_size": 9.0}, "RPBE against r²SCAN+rVV10": {"on_each_member's_sign": {"agree": 2, "disagree": 0}, "on_each_pair's_order": {"agree": 1, "disagree": 0}, "mean_difference": -0.37, "mean_absolute_difference_as_percent_of_the_mean_size": 15.5, "mean_absolute_difference_in_changes_between_members_as_percent_of_their_mean_size": 14.0}}}]}